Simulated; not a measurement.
{"formula": "Li4UPu3Se8", "space_group": "R-3m", "property": "band gap", "method": {"name": "HSE06, without phonons or spin–orbit coupling", "program": "dft", "known_error": "We have no test on such magnets, and in our tests on four magnetic dioxides of actinides HSE06 missed the measured gap by 0.3 eV on average."}, "notes": ["Whether the gap is direct is left open, since the calculated cell is nearly 4 copies of a smaller one, whose bands it folds together.", "HSE06 with spin–orbit coupling isn't set up here for magnets.", "Spin–orbit coupling, which is left out, splits a partly filled f shell, and may change this gap markedly.", "The remaining notes are on the crystal's structure and ground state.", "A partly filled 5f shell has several states in r²SCAN, and a calculation can end in one that is up to 0.1 eV per atom above the lowest, with another gap and another ranking of the magnetic orders.", "The ground state's moments on uranium and plutonium are the spins alone, without the orbital moments that spin–orbit coupling brings. The real moments on uranium and plutonium, and their order, may be quite different, or they may vanish.", "r²SCAN puts the filled 5f levels of uranium and plutonium too high and the empty ones too low, which can close a gap, and then makes its magnetic order unreliable.", "r²SCAN can give a metal moments that are too large, or that the real one lacks, and can choose the wrong order."], "caution": "The crystal's structure or ground state is in some doubt; see the notes after the results.", "structure": {"cell": {"a": 8.354, "c": 19.429}, "sites": [["Li", "3a", 0, 0, 0], ["Li", "9e", 0.5, 0, 0], ["U", "3b", 0, 0, 0.5], ["Pu", "9d", 0.5, 0, 0.5], ["Se", "6c", 0, 0, 0.2514], ["Se", "18h", 0.1658, 0.8342, 0.5855]], "relaxed_in": "r²SCAN", "starting_structure": "a calculated one from the Alexandria database"}, "values": {"band_gap_eV": 0.71, "gap_type": null, "least_direct_gap_eV": null, "band_gap_with_spin_orbit_eV": null}, "ground_state": {"method": "r²SCAN", "program": "dft", "energy_above_hull_meV_per_atom": 0, "band_gap_eV": 0.0, "band_gap_with_spin_orbit_eV": 0.0, "magnetic_order": "ferromagnetic", "kind_of_order_is_decided_in_this_method": false}, "notes_on_the_results": {"notes": ["The structure was relaxed as a metal's, since r²SCAN leaves it no gap.", "The remaining notes are on the crystal's structure and ground state.", "The magnetic order is undecided, since the runs disagree on how the lowest states rank.", "Spin–orbit coupling takes the ground state's density of states at the Fermi level from 0.31 to 0.15 per eV per atom."]}, "run_times": {"this_property": ["HSE06 single point with band energies, 2 runs (16 atoms, 50 k-points, spin-polarised): 29 min (bands at 3 k-points) and 40 min (bands at 4 k-points) on 16 vCPUs (Intel Xeon).", "HSE06 single point with band energies (16 atoms, 50 k-points, bands at 4 k-points, spin-polarised): 7.5 min on 32 vCPUs (Intel Xeon).", "PBEsol+U single point, 2 runs (16 atoms, 9 k-points, spin-polarised): 26 to 49 s each on 4 vCPUs (Intel Xeon).", "PBEsol+U search for the lowest filling of the orbitals (16 atoms, 9 k-points, spin-polarised, light settings): 5.3 min on 4 vCPUs (Intel Xeon).", "Together these used 23 vCPU-hours."]}}